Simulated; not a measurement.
{"formula": "Nb3Ga", "space_group": "Pm-3n", "property": "surface energy and work function", "of": {"face": "(1 1 0)", "termination": "half a plane of Ga, with Nb at 0.91 Å beneath it as cut"}, "method": {"name": "r²SCAN on a slab", "program": "dft", "known_error": "In our r²SCAN tests, work functions were 0.2 eV too low on average and up to 0.7 (37 faces of 16 crystals), and five elements' mean surface energies within 21% of measurement; compounds' are untested."}, "notes": ["The surface stress is rough: in our test on one face of a metal, it went from 0.8 to 1.9 N/m with the mesh and the thickness.", "The cut leaves half of one plane on each side, and a face that ends in a whole plane can have very different values.", "The slab is bare and stoichiometric. A learned potential (PET-OMat) chose its cut and starting positions, from which r²SCAN relaxed it. A reconstruction may have been missed, and no other thickness was tried."], "values": {"surface_energy_J_per_m2": 2.25, "work_function_eV": 4.34, "tensile_surface_stress_averaged_over_directions_N_per_m": 2.2, "outer_atoms_move_out_from_slab_middle_A": {"Ga": -0.22}}, "structure": {"cell": {"a": 5.164}, "sites": [["Nb", "6c", 0.25, 0, 0.5], ["Ga", "2a", 0, 0, 0]], "relaxed_in": "r²SCAN", "starting_structure": "a measured one from the Crystallography Open Database", "slab": {"atoms": 24, "thickness_A": 11.0, "surface_cell": {"a": 5.16, "b": 7.3, "gamma": 90.0}}}, "ground_state": {"method": "r²SCAN", "program": "dft", "energy_above_hull_meV_per_atom": 45, "magnetic_order": "none"}, "notes_on_the_results": {"notes": ["The cut breaks 31.8 Nb–Ga (2.89 Å) and 26.5 Nb–Nb (2.58 to 3.16 Å) bonds per nm², for the two new faces together.", "Another cut of this face gives 2.19 J/m², as the mean of its two sides.", "Another cut of this face gives 2.22 J/m², as the mean of its two sides."]}, "run_times": {"this_property": ["The learned potential PET-OMat, first guess at the structure, which DFT may not use (8 atoms): 10 s on 4 vCPUs (AMD EPYC).", "The learned potential PET-OMat, screening and relaxations of candidate slabs, 3 runs (at most 112 atoms): from 51 s (1 face) to 98 s (8 faces) on 16 vCPUs, summing to 3.5 min.", "r²SCAN relaxation in a fixed cell, 7 runs (cell with vacuum): from 28 s (24 atoms, 35 k-points, 6 steps) to 2.2 min (48 atoms, 21 k-points, 6 steps) on 16 vCPUs (AMD EPYC), summing to 7.0 min.", "r²SCAN single point, 10 runs: from 16 s (16 atoms, 832 k-points) to 2.2 min (48 atoms, 44 k-points, cell with vacuum) on 16 vCPUs (AMD EPYC), summing to 9.3 min.", "r²SCAN single point, 3 runs (8 atoms): from 14 s (1,573 k-points) to 66 s (1,736 k-points) on 4 vCPUs (AMD EPYC), summing to 2.2 min.", "Together these used 5.4 vCPU-hours.", "These runs were for 7 cuts of its faces together."]}}